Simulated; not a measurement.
{"step": "cyclo[C(CHCH2)CHCHCHCH]* + O* → cyclo[C(CHCH)CHCHCHCH]* + OH*", "face": "Ir(111)", "about": "Part of a network of reactions for the thermal atomic layer deposition of Ir on itself. The slab was cut from the crystal at rev-vdW-DF2's lattice (a = 3.859 Å), and is 11.1 Å thick, with its lowest 67% of atoms held. In rev-vdW-DF2's tests of this slab with Cl, CO and an adatom, a finer k-mesh than the energies' moved an energy of adsorption by up to 0.02 eV (1.0%), a wider cell (where the site was the same) by 0.05 eV (2.3%), and more held layers by 0.06 eV (2.9%), where the percentages are of those energies' mean size.", "method": "Plane-wave PAW DFT in our DFT code. rev-vdW-DF2 made the structures and vibrations, from starts that learned potentials proposed, and r²SCAN+rVV10, optB88-vdW and RPBE are single points on those structures. optB88-vdW is close kin to rev-vdW-DF2, so their agreement shows little, and RPBE has no dispersion, so it binds large fragments too weakly. A star marks what is adsorbed. Each fragment is alone in its cell on a clean face, where a film that grows is crowded and rough. Energies are electronic, with no zero-point energy unless they say so. The slab is Ir96, with its lowest 64 atoms held, in a cell of 1.03 nm² by 27.5 Å, with a dipole correction. Its k-mesh is 2×2 shifted for structures and 3×3 shifted for energies, which are extrapolated from a Gaussian smearing of 0.2 eV. Each energy had a search for lower electronic states. rev-vdW-DF2's also tested for a magnet, and the other methods have spin only where it found one. Wavenumbers are with the slab held still, so by the reduced mass the stretch of a bond to one of its atoms is too low, by up to about half where that atom is much the lighter. Reactants and products are each at their lowest found, and apart, from runs that aren't among those timed here. Atoms count as bonded within 1.22 times the sum of their covalent radii plus 0.1 Å, and hollows of different stacking aren't told apart.", "search": "The learned potential PET-MAD began 18 scans and 40 guesses with the bonds half made, and refined the lowest, which it also tried at 24 other places. Another learned potential climbed from 32 copies of the lowest tops. DFT tried 1 of the lowest paths, and a lower one may exist. Moves between sites and conformers are taken to be faster than the step. One calculator jumped between all these structures, which is the likely cause of any warning on its trajectory's energy.", "known_errors": ["Against 15 barriers of small molecules on Ru, Rh, Ir and NiAl, derived from measurements (three are those of functionals that match molecular beams, one of them RPBE), the mean absolute error was 0.41 eV (46% of the mean size) in rev-vdW-DF2, 0.50 (55%) in r²SCAN+rVV10, 0.35 (39%) in optB88-vdW and 0.16 (18%) in RPBE. On average rev-vdW-DF2 put the 7 from the gas 0.56 eV (77%) too low, the 5 splittings on the surface 0.29 eV (31%) too low and the 3 recombinations 0.28 eV (22%) too high. In rev-vdW-DF2, 29 differences between them of over 0.2 eV (0.87 on average) were 58% off, and 86% had the right sign. So rev-vdW-DF2 missed our pass mark (0.2 eV and 25%, with differences under 50% off and 85% right in sign). RPBE met it. Trends between faces are barely tested. No measured case had a halogen, a precursor or a large ligand, or was on Mo or a silicide.", "A random 162 steps were searched again on PET-MAD alone, about three times as hard and from another seed. In rev-vdW-DF2 its top was over 0.1 eV lower (about 14% of a typical barrier) in 24, and that much higher in 11. Only 10 of the lower ones were converged saddles that lead to the products, and those were at most 0.5 eV lower.", "As a test of the program alone, VASP made r²SCAN+rVV10 single points on the same structures for 1099 steps of smaller fragments without spin. Its barriers differed from our DFT code's by a mean 0.004 eV (0.6% of their mean size), and by at most 0.03."], "outcome": "The top is a saddle that was converged on DFT's forces, with a negative curvature along its mode. DFT relaxations from its two sides gave the structures before and after it. Those could stop at 0.05 eV/Å, so either may be a shelf and no true minimum.", "top_above_the_reactants_eV": {"rev-vdW-DF2": 1.54, "r²SCAN+rVV10": 1.65, "optB88-vdW": 1.6, "RPBE": 1.6, "range": "0.11 eV, 7% of their mean size (0.11 eV without RPBE)"}, "reaction_energy_eV": {"rev-vdW-DF2": 0.32, "r²SCAN+rVV10": 0.24, "optB88-vdW": 0.4, "RPBE": 0.32, "range": "0.16 eV, 50% of their mean size (0.16 eV without RPBE)", "signs": "agree"}, "rates": {"about": "By transition-state theory, at kT/h over the highest in free energy of the top and the two sides, with no tunnelling, diffusion or count of equivalent paths. Where two fragments meet, a constant is per site, and is to be multiplied by both coverages. The adsorbate's atoms vibrate harmonically on a rigid slab, with imaginary modes and those under 50 cm⁻¹ raised to that, which understates the entropy of what is loosely bound.", "°C": [200, 300, 400], "forward": {"rev-vdW-DF2_zero_point_change_to_the_top_eV": -0.18, "rev-vdW-DF2_prefactor_over_the_top_at_300_°C_per_s": "9.5e+12", "log10_rate_constant_per_s": {"rev-vdW-DF2": [-1.6, 1.0, 2.9], "r²SCAN+rVV10": [-2.7, 0.1, 2.0], "optB88-vdW": [-2.2, 0.5, 2.4], "RPBE": [-2.2, 0.5, 2.4], "range": [1.1, 0.9, 0.9], "range_without_RPBE": [1.1, 0.9, 0.9]}}, "backward": {"rev-vdW-DF2_zero_point_change_to_the_top_eV": -0.16, "rev-vdW-DF2_prefactor_over_the_top_at_300_°C_per_s": "4.7e+12", "log10_rate_constant_per_s": {"rev-vdW-DF2": [1.4, 3.4, 4.8], "r²SCAN+rVV10": [-0.6, 1.7, 3.4], "optB88-vdW": [1.5, 3.5, 4.9], "RPBE": [0.7, 2.8, 4.3], "range": [2.1, 1.8, 1.5], "range_without_RPBE": [2.1, 1.8, 1.5]}}}, "in_rev-vdW-DF2": {"apart": {"cyclo[C(CHCH2)CHCHCHCH]*": "C to 1 Ir (×7)", "O*": "O to 3 Ir", "cyclo[C(CHCH)CHCHCHCH]*": "C to 2 Ir; C to 1 Ir (×6)", "OH*": "O to 2 Ir"}, "along_the_path": {"before": {"eV_against_the_top_on_the_structures_mesh": -1.53, "parting_C1–H3_Å": 1.1, "forming_H3–O15_Å": 2.48, "bonded": "C to 1 Ir (×7); O to 3 Ir"}, "top": {"eV_against_the_top_on_the_structures_mesh": 0.0, "parting_C1–H3_Å": 1.45, "forming_H3–O15_Å": 1.19, "bonded": "C to 1 Ir (×7); O to 2 Ir"}, "after": {"eV_against_the_top_on_the_structures_mesh": -1.31, "parting_C1–H3_Å": 3.04, "forming_H3–O15_Å": 0.98, "bonded": "C to 2 Ir; C to 1 Ir (×6); O to 1 Ir"}}, "at_the_top": {"bonds_to_the_slab_Å": {"C1–Ir(s)": [2.01], "C4–Ir(s)": [2.18], "C6–Ir(s)": [2.35], "C7–Ir(s)": [2.12], "C9–Ir(s)": [2.28], "C11–Ir(s)": [2.23], "C13–Ir(s)": [2.17], "O15–Ir(s)": [2.1, 2.11]}, "own_bonds_Å": {"C1–C4": 1.5, "C4–C6": 1.49, "C6–C7": 1.5, "C7–C9": 1.49, "C9–C11": 1.43, "C6–C13": 1.45, "C11–C13": 1.49, "H3–O15": 1.19}, "bader_charge_e": -0.84, "bader_charges_e": {"C1": -0.28, "C4": -0.08, "C6": -0.06, "C7": -0.09, "C9": -0.08, "C11": -0.08, "C13": -0.1, "O15": -0.85}, "work_function_eV": {"clean": 5.75, "with_it": 4.59}, "d_band_centre_of_the_bonded_atoms_when_clean_eV": -2.13, "largest_move_of_a_slab_atom_Å": 0.2, "wavenumbers_cm-1": "1449i 120 165 196 255 283 333 363 388 427 462 495 542 587 607 618 640 734 751 809 824 834 850 890 910 940 954 980 1041 1065 1081 1149 1170 1212 1248 1286 1291 1313 1361 2935 2957 3033 3084 3091 3101", "structure_Å": "C1 0.00 0.00 2.01; H2 0.68 0.43 2.77; H3 0.29 -1.42 2.04; C4 -1.46 0.35 2.09; H5 -2.09 -0.24 2.77; C6 -1.74 1.81 2.10; C7 -3.10 2.43 2.09; H8 -3.89 1.96 2.69; C9 -2.88 3.90 2.22; H10 -3.64 4.57 2.64; C11 -1.47 4.17 2.25; H12 -1.02 5.04 2.72; C13 -0.76 2.87 2.15; H14 0.25 2.74 2.56; O15 0.47 -2.54 1.67; Ir(s) 0.55 0.02 0.08; Ir(s) -2.18 -0.06 0.07; Ir(s) -0.79 2.39 0.03; Ir(s) -3.59 2.30 0.03; Ir(s) -2.19 4.69 0.20; Ir(s) -0.83 -2.45 0.03; Ir(s) 1.87 -2.36 0.10"}}, "run_times": ["a search for a fragment's poses with the learned potential PET-MAD (110 atoms): 848 s on 16 vCPUs (AMD EPYC).", "a search for a step's saddles with the learned potential PET-MAD (111 atoms): 2,439 s on 16 vCPUs (AMD EPYC).", "rev-vdW-DF2 search for a saddle and its ends in our DFT code, with the learned potential PET-MAD choosing the steps (111 atoms): 910 s on 16 vCPUs (AMD EPYC).", "rev-vdW-DF2 relaxation of a slab in our DFT code (96 atoms): 58 s on 16 vCPUs (AMD EPYC).", "rev-vdW-DF2 single point on a slab in our DFT code, with a search for lower electronic states, 3 runs (96 to 111 atoms): 30 to 768 s each on 16 vCPUs (AMD EPYC).", "r²SCAN+rVV10 single point on a slab in our DFT code, with a search for lower electronic states, 2 runs (96 to 111 atoms): 206 to 336 s each on 16 vCPUs (AMD EPYC).", "optB88-vdW single point on a slab in our DFT code, with a search for lower electronic states, 2 runs (96 to 111 atoms): 52 to 84 s each on 16 vCPUs (AMD EPYC).", "RPBE single point on a slab in our DFT code, with a search for lower electronic states, 2 runs (96 to 111 atoms): 39 to 157 s each on 16 vCPUs (AMD EPYC, Intel Xeon).", "searches for saddles and their ends with a learned potential, and not DFT (111 atoms): 6 s on one shared H100.", "rev-vdW-DF2 force constants of an adsorbate by finite differences in our DFT code, 3 runs (111 atoms): 836 to 966 s each on 16 vCPUs (AMD EPYC)."]}